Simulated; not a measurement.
{"formula": "Na3ScRh2O6", "space_group": "C2/m", "property": "effective masses", "method": {"name": "r²SCAN without spin–orbit coupling or phonons, as the bare bands' conductivity masses, averaged over each edge's carriers at 300 K", "program": "The DFT code and BoltzTraP2 26.3.1"}, "notes": ["A carrier's mass is the harmonic mean over directions.", "The distance to the next band is the least at one k-point, among the states within 0.1 eV of the edge.", "Coordinates of k are in the reciprocal axes of the conventional cell.", "The remaining notes are on the crystal's structure and ground state.", "In our tests on compounds of Rh, Ir, Pd, Pt or Au with oxygen or a halogen, the gap in r²SCAN was typically 30 to 50% narrower than HSE06's, which may itself be too wide."], "caution": "Some of these results are doubtful; see the notes after them.", "values": {"electron_mass_mₑ": 1.9, "electron_masses_by_direction_mₑ": {"normal to the ab plane": 1.8, "along a": 1.9, "along b": 2.0}, "electron_density_of_states_mass_mₑ": 3.0, "effective_density_of_conduction_states_at_300_K_per_cm3": 1.3e+20, "conduction_bottom_at": "near k = (0.74, 0, −0.31)", "distance_to_the_next_conduction_band_eV": 0.29, "hole_mass_mₑ": 8.3, "hole_masses_by_direction_mₑ": {"at 2° from the normal to the bc plane": 6.6, "at 2° from c": 8.2, "along b": 11}, "hole_density_of_states_mass_mₑ": 12, "effective_density_of_valence_states_at_300_K_per_cm3": 9.9e+20, "valence_top_at": "zone-boundary point k = (0, 1, 0.5)", "distance_to_the_next_valence_band_eV": 0.02}, "structure": {"cell": {"a": 5.335, "b": 9.24, "c": 5.618, "beta": 108.37}, "sites": [["Na", "2a", 0, 0, 0], ["Na", "4g", 0, 0.3293, 0], ["Sc", "2d", 0, 0.5, 0.5], ["Rh", "4h", 0, 0.1666, 0.5], ["O", "4i", 0.2306, 0, 0.7093], ["O", "8j", 0.2384, 0.3305, 0.7078]], "relaxed_in": "r²SCAN", "starting_structure": "a calculated one from the Alexandria database"}, "ground_state": {"method": "r²SCAN", "program": "dft", "energy_above_hull_meV_per_atom": 7, "magnetic_order": "none"}, "notes_on_the_results": {"notes": ["The gap of these bands, 1.93 eV, is well under HSE06's with spin–orbit coupling, 3.51, but HSE06 can overstate the gaps of such compounds, so either may be the nearer."], "on_the_method": {"known_error": "We have no test on bands as narrow as its holes', whose masses depend strongly on the functional, and whose real carriers often hop as small polarons."}}, "run_times": {"this_property": ["r²SCAN single point with band energies, 4 runs (12 atoms, 80 k-points): from 4 s (bands at 129 k-points) to 14 s (bands at 320 k-points) on 16 vCPUs, summing to 33 s.", "r²SCAN single point with band energies, 2 runs (12 atoms, 80 k-points): 14 s (bands at 1 k-point) and 25 s (bands at 98 k-points) on 4 vCPUs (Intel Xeon).", "BoltzTraP2, band interpolation and Boltzmann transport (12 atoms, 5 bands, 487 irreducible k-points): 13 s on 4 vCPUs (Intel Xeon).", "Together these used 12 vCPU-minutes."]}}